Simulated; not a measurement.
{"property": "adsorption energy", "adsorbate": "O", "adsorbate_name": "oxygen atom", "adsorbate_formula": "O", "surface": "bare Cu₂O(111)", "series": ["Adsorption of single atoms on bare Cu₂O(111), changing the element", "Adsorption of OHx on bare Cu₂O(111), changing the number of H", "Adsorption of O on bare oxides, changing the oxide"], "definition": "The energy of the slab with one adsorbate, less those of the relaxed clean slab and the free adsorbate, so that a negative one means binding. It has no zero-point, thermal or spin–orbit term.", "method": "Plane-wave PAW DFT, with a dipole correction and Gaussian smearing of 0.01 eV, extrapolated to none. r²SCAN+rVV10 relaxed the slabs at a cutoff of 570 eV with the Γ point. rev-vdW-DF2, RPBE-D3 and HSE06-D3 are self-consistent single points on those structures, at 510 eV. D3 is the dftd3 library's, with zero damping for RPBE and Becke–Johnson damping for HSE06. The free adsorbate is in a box, at Γ. The DFT code's cutoffs are the middle of a smooth edge, and its single points have its search for lower electronic states. Its runs with the adsorbate are spin-polarised, with a free moment. This state may have a partly filled band, so it and the clean slab also had single points with a Γ-centred 3×3 mesh. Those raise its energy in r²SCAN+rVV10 by 0.06 eV (1% of the first value), and give the values here. The structures were relaxed on the first mesh, from which the levels, moments and other properties come too. The lowest few structures were ranked again on the denser mesh, which gives the other relaxed structures' energies.", "slab": "The slab was cut from the bulk crystal, with 4 trilayers, of which the lowest 2 are held. Its back is bare and relaxed. Its cell has 32 O and 64 Cu, and one adsorbate on one side, which is 0.81 per nm².", "search": "The learned potential PET-MAD with D3 proposed poses from 64 starts and 8 further moves. DFT took a few steps in 20 trials, starting with 0 or 2 unpaired electrons, and went on to relax 5. The search didn't look for reactions with the surface or for sites beneath it, which may lie lower. Starts were put in contact, so a barrier may lie between the gas and a structure here.", "known_errors": "Against 25 measured energies of small molecules on bare MgO, TiO₂ and ZnO, r²SCAN+rVV10 passed our check. It missed them by 0.12 eV on average (20% of their mean), always binding too strongly, and changes between like cases by 0.08 eV (23%). The other methods' errors in the energies were 9% in rev-vdW-DF2, 17% in RPBE-D3, 24% in HSE06-D3 and 19% in ωB97M-V. None of those adsorbates was a radical or a reactive fragment, so this case counts as unchecked. In 76 adsorptions of molecules on silicon and, less often, its oxide and nitride, mostly weak ones, the mean differences from our values corrected to CCSD(T) were 8% (0.05 eV) for r²SCAN+rVV10, 10% for rev-vdW-DF2, 12% for ωB97M-V, 15% for RPBE-D3 and 17% for HSE06-D3. In 70 random cases, two searches that were at least as thorough as this one differed by over 0.05 eV in five (by up to 1.2 eV, or about 50%), and in a sixth only one of them found a minimum with the molecule whole. So a lower structure is missed in a few per cent or more. In 25 cases, 1.3 to 2 times the area moved the energy by 0.02 eV on average (1%), and 0.19 at most. In 27 cases on nine crystalline faces, a slab half as thick again moved it by 0.01 eV on average (1%) and 0.08 at most, but on rutile TiO₂(110) the thickness moved it by up to 0.3 eV (12%).", "notes": ["This is the stoichiometric face, whose singly bonded Cu have sunk sideways, 1.6 Å from their sites, and move easily. A face without them may be more stable, and wasn't tried.", "The energies here count from a higher, metastable form."], "doubts": ["Some of these results are doubtful; see the notes after them."], "adsorption_energy_eV": {"r²SCAN+rVV10": -4.17, "rev-vdW-DF2": -4.27, "RPBE-D3": -3.8, "HSE06-D3": null}, "why_null": {"HSE06-D3": "It was run only on the first mesh, which is too coarse for this state."}, "the_same_from_half_of_O2_eV": {"r²SCAN+rVV10": -1.34, "rev-vdW-DF2": -1.19, "RPBE-D3": -0.9, "HSE06-D3": null}, "energy_from_the_free_adsorbate_on_the_first_mesh_which_is_too_coarse_eV": {"r²SCAN+rVV10": -4.23, "rev-vdW-DF2": -4.32, "RPBE-D3": -3.85, "HSE06-D3": -3.29}, "in_r²SCAN+rVV10": {"geometry": {"about": "A bond here is a distance within 0.4 Å of the sum of two covalent radii, or 0.3 Å with H.", "binding": "It is bonded to 3 Cu of the surface. Within the slab 1 Cu–O bond opened and 1 Cu–O bond formed.", "bonds_to_the_surface": {"adsorbate O to surface Cu (which had bonds to 2 O)": {"ang": [1.79, 1.95], "bond_index_ICOBI": [0.44, 0.35]}, "adsorbate O to surface Cu (which had bonds to 1 O)": {"ang": [1.8], "bond_index_ICOBI": [0.47]}}, "height_of_its_lowest_O_over_the_outermost_O_ang": 0.41, "largest_move_in_the_slab_but_for_H_ang": {"Cu": 1.8}, "shortest_distance_to_its_periodic_images_ang": 11.96}, "parts_of_the_energy_on_the_first_mesh_eV": {"straining_the_slab": 1.6, "joining_the_two_in_those_shapes": -5.83}, "rVV10's_term_within_the_whole_eV": -0.01, "bader_charges_e": {"net_on_the_adsorbate's_atoms": -1.0, "at_its_closest_bonds_before_and_after": {"surface Cu (which had bonds to 1 O)": [0.32, 0.59], "surface Cu (which had bonds to 2 O)": [0.63, 0.64]}}, "shift_of_the_vacuum_level_on_adsorption_eV": 0.24, "moments_muB": {"free_adsorbate": 2.0, "clean_slab": 0.0, "slab_with_the_adsorbate": 2.0, "of_which_on_the_adsorbate_by_hirshfeld": 0.22, "largest_on_an_atom_of_the_slab": {"Cu": 0.47}}, "vibrations": {"about": "Harmonic and unscaled. The slab is fixed but for atoms bonded to the adsorbate (unless 6.5 or more times as heavy as their partner), so some modes are partly the slab's. The zero-point change is with all of it fixed. The adsorbed list has only modes with over 12% of their kinetic energy on the adsorbate. Modes against the surface are rough, and those under 100 cm⁻¹ aren't listed.", "adsorbed_per_cm": [628], "change_of_zero_point_energy_on_adsorption_eV": 0.09}, "other_relaxed_structures": [{"binding": "It has become CuO (with Cu from the slab, bonded to the surface's Cu). Within the slab 2 Cu–O bonds opened and 2 Cu–O bonds formed.", "energy_from_the_same_zero_eV": -4.12}], "structure": {"about": "In Å, from the slab's nearest atom, with z along the outward normal.", "cell_ang": [[11.965, 0.0, 0.0], [-5.982, 10.362, 0.0], [0.0, 0.0, 26.0]], "adsorbate": ["O -0.92 -1.54 0.00"], "nearest_atoms_of_the_slab": ["Cu 0.00 0.00 0.00", "Cu 0.08 -1.99 -1.43", "Cu -2.53 -1.77 -1.07", "O -2.64 0.02 -1.56", "O -2.68 -3.59 -0.83", "Cu -1.11 -4.34 -1.36", "Cu -1.33 1.49 -1.43", "O 1.27 1.25 0.20", "O 0.90 -2.10 -3.08", "Cu 2.46 0.25 -0.73"]}}, "orbital_levels_from_the_vacuum_eV": {"about": "A thin slab's edges differ from a thick crystal's, and may be those of either face. An empty level within 1.2 eV of the vacuum is left out.", "r²SCAN+rVV10": {"clean_slab_over_the_whole_zone": {"highest_filled": -5.16, "lowest_empty": -4.29}, "free_adsorbate": {"highest_filled": -7.89, "lowest_empty": -5.43}, "with_the_adsorbate_on_the_mesh": {"highest_filled": -5.36, "lowest_empty": -5.25, "shares_of_those_on_the_adsorbate": [0.01, 0.03]}}, "HSE06": {"clean_slab_over_the_whole_zone": {"highest_filled": -5.8, "lowest_empty": -3.76}, "free_adsorbate": {"highest_filled": -9.06, "lowest_empty": -4.72}, "with_the_adsorbate_on_the_mesh": {"highest_filled": -5.91, "lowest_empty": -5.3, "shares_of_those_on_the_adsorbate": [0.0, 0.06]}}}, "notes_on_the_results": {"doubts": ["With the adsorbate the slab has little or no gap in r²SCAN+rVV10, so the energy may depend more than usual on the cell, the mesh and the functional."]}, "runs_below": "They are those on the slab with its adsorbate, and any that ran out of memory. The references' had like inputs, and are left out with their warnings. The first steps were stopped after six on purpose, which the DFT code can call a failure.", "run_times": ["search for poses with the learned potential PET-MAD-S 1.6.0 and D3 (97 atoms): 653 s on 16 vCPUs (AMD EPYC).", "r²SCAN+rVV10 first steps from several poses in the DFT code, 5 runs (97 atoms): 479 to 755 s each on 8 vCPUs (AMD EPYC).", "r²SCAN+rVV10 relaxation, 4 runs (97 atoms): 48 to 239 s each on 8 vCPUs (AMD EPYC).", "r²SCAN+rVV10 forces at displaced structures, for vibrations, in the DFT code (97 atoms): 1,520 s on 8 vCPUs (AMD EPYC).", "r²SCAN+rVV10 single point, 4 runs (97 atoms): 178 to 496 s each on 8 vCPUs (AMD EPYC).", "rev-vdW-DF2 and RPBE single points (97 atoms): 215 s on 8 vCPUs (AMD EPYC).", "HSE06 single point (97 atoms): 36 s on one H200.", "r²SCAN+rVV10 single point, 3 runs (97 atoms): 257 to 435 s each on 32 vCPUs (AMD EPYC, Intel Xeon).", "rev-vdW-DF2 single point (97 atoms): 552 s on 32 vCPUs (AMD EPYC).", "RPBE single point (97 atoms): 343 s on 32 vCPUs (AMD EPYC)."]}